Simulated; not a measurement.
{"formula": "Cs2Np2SnSe6", "space_group": "C2/m", "property": "magnetic ground state among collinear orders", "method": {"name": "r²SCAN+rVV10", "program": "dft", "known_error": "On compounds of Ce, Yb and the actinides in our tests, it told rightly whether a magnet has a net moment or is an antiferromagnet in 29 of 41, and gave moments to 30 of 43 that have no magnetic order."}, "notes": ["The moments are spins alone, and a site's is that within a sphere whose radius is about 0.4 of its atom's shortest bond.", "A partly filled 5f shell has several states in r²SCAN, and a calculation can end in one that is up to 0.1 eV per atom above the lowest, with another gap and another ranking of the magnetic orders.", "The moments on neptunium are the spins alone, without the orbital moment, which opposes the spin and is usually as large or larger. The real moments on neptunium, and their order, may be quite different, or they may vanish.", "The fillings of the 5f orbitals in these states weren't compared, so some of the difference between them may not be a coupling of the spins.", "r²SCAN puts the filled 5f levels of neptunium too high and the empty ones too low, so the real gap may be much wider than r²SCAN's."], "caution": "Some of these results are doubtful; see the notes after them.", "values": {"magnetic_order": "antiferromagnetic", "kind_of_order_is_decided_in_this_method": true, "net_moment_μB_per_formula_unit": 0.0, "site_moments_μB": {"Np": [3.1, -3.1]}, "list_of_orders": [{"order": "the ground state's order (spins opposed in all of the Np–Np pairs at 4.22 Å and all at 8.73 Å)", "energy_meV_per_magnetic_atom": -75}, {"order": "spins opposed in all of the Np–Np pairs at 4.22 Å and none at 8.73 Å", "energy_meV_per_magnetic_atom": -75}, {"order": "spins opposed in none of the Np–Np pairs at 4.22 Å and all at 8.73 Å", "energy_meV_per_magnetic_atom": -0.3}, {"order": "parallel spins", "energy_meV_per_magnetic_atom": 0}]}, "structure": {"cell": {"a": 7.301, "b": 12.658, "c": 8.729, "beta": 105.3}, "sites": [["Cs", "4g", 0, 0.1613, 0], ["Np", "4h", 0, 0.3336, 0.5], ["Sn", "2c", 0, 0, 0.5], ["Se", "4i", 0.2887, 0, 0.3154], ["Se", "8j", 0.2314, 0.173, 0.6838]], "relaxed_in": "r²SCAN+rVV10", "starting_structure": "a calculated one from the Alexandria database"}, "ground_state": {"method": "r²SCAN+rVV10", "program": "dft", "energy_above_hull_meV_per_atom": 37}, "notes_on_the_results": {"notes": ["By their coarse meshes of k-points, the list's energies can be several meV off.", "Spins are opposed in all of the Np–Np pairs at 4.22 Å.", "This is the lowest state found from 12 collinear starts. The list's distances and energies, per Np, are from rougher runs with fewer k-points, on the structure relaxed from parallel spins. With the full k-points, this state lies 75 meV per Np below parallel spins. Relaxing the crystal in its magnetic order failed or led to another order, so its structure is not its own minimum. The list leaves out further states, from +41 up. In the list, the states at −0.3 and 0 are metals.", "Its bands and formation energy have no values with spin–orbit coupling, since the further runs for that didn't find the crystal's gap again, even without the coupling.", "The sizes of their spin moments in μB with the coupling, and in brackets without it, are: Np 2.92 (3.06)."]}}